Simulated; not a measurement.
{"title": "SiCl₂(g) + H* → SiHCl₂*, at a surface Si atom on H-covered Si(001)-2×1, strained by +1.5% in its plane", "sort": "insertion in a surface bond", "process": "epitaxy on Si from the vapour, or its doping, pretreatment or contamination", "equation": "SiCl₂(g) + H* → SiHCl₂*", "surface": "H-covered Si(001)-2×1, strained by +1.5% in its plane: rows of dimers, eight to a cell. Each dangling bond bears H. The site is a surface Si atom. In the equation, * marks a group on the surface.", "molecules": ["dichlorosilylene"], "series": [{"series": "insertion in a surface bond, as the strain changes (reaction: SiCl₂(g) + H* → SiHCl₂*; crystal: Si; face: (001)-2×1; cover of the other sites: H; at a surface Si atom)", "what_changes": "the strain", "here": "strained by +1.5% in its plane"}, {"series": "insertion in a surface bond, as the reaction changes (crystal: Si; face: (001)-2×1; cover of the other sites: H; strain: strained by +1.5% in its plane; at a surface Si atom)", "what_changes": "the reaction", "here": "SiCl₂(g) + H* → SiHCl₂*"}], "method": {"slab": "The slab has 7 atomic layers, and was built, before its strain, at the bulk's r²SCAN+rVV10 lattice constants. Its lowest two layers are held, as is the underside's ending of H. The top's reconstruction and cover were chosen, and weren't tested against others. For this record DFT relaxed all but the 64 held atoms of the slab's 160 (Si₁₁₂H₄₈), in a periodic cell of 15.61 by 15.61 Å at 90° (2.44 nm²) that is 25 Å high.", "dft": "Plane-wave PAW DFT in our DFT code, with a cutoff of 510 eV (around which the plane waves fade out), the single k-point (0.25, 0.25), Gaussian smearing of 0.02 eV and a dipole correction. Each gas is one molecule in a box, at the same cutoff. Structures were converged on r²SCAN+rVV10's own forces, to 0.03 eV/Å unless a doubt says otherwise, by our optimiser, in which a learned potential only chooses the next point. Each energy is then a single point with a search for lower electronic states, magnetic ones included. The values in HSE06-D3(BJ), rev-vdW-DF2, RPBE and ωB97M-V are such single points on r²SCAN+rVV10's structures, and not those methods' own minima or saddles. RPBE has no dispersion term, so can put a state that dispersion binds, as it does a large adsorbed molecule, far too high.", "search": "Paths were searched with the potential PET-MAD (PET-MAD-S 1.6, learned from r²SCAN without spin), with D3(BJ) added. From 1 choice of reacting atoms it relaxed 112 poses with the bonds half made, tried to climb from 19 of them to saddles, and drove the bonds from 10 other starts, and found 22 paths, repeats included. 3 of the lowest paths were then tried in DFT. The record gives one that runs downhill from the gas if there is one, and otherwise the lowest, preferring those without side reactions. Each saddle has a negative curvature in DFT, and was followed down on both sides. A lower path, or another reaction altogether, may exist. Any barrier between the gas and the path's start wasn't searched for in DFT.", "zero_point_terms": "They are harmonic, from the vibrations of 9 atoms at and around the reacting bonds, with all the others held. Each is for r²SCAN+rVV10's own states, and needn't suit a method whose value is between others.", "warnings": "The optimiser's points go through the program's interface for dynamics, which can warn of a trajectory's energy whenever the search jumps to an unrelated structure. A real change of electronic state at a given structure shows against its single point, and is then listed as a doubt."}, "known_errors": ["This sort of step hasn't been checked against measurements. Where 17 of our saddles' energies from the gas were set against experiments, mostly for small molecules on silicon and metals, r²SCAN+rVV10 was off by 0.38 eV on average (70% of their mean size), and too low in 16. On the same structures the error was 0.30 eV (55%) in rev-vdW-DF2, 0.28 eV (51%) in RPBE.", "In 94 random steps of this kind, a second search with two to four times the tries found a path more than 0.1 eV lower, or one with no barrier, in 6, where barriers averaged 1.0 eV. Six slower ones hadn't ended, and neither search can find a mechanism that wasn't among its routes.", "On our structures, mostly of non-metals, VASP's single points repeated 133 of r²SCAN+rVV10's barriers to 0.008 eV on average (1% of their mean size), and 159 reaction energies to 0.012 eV (1%). A finer k-mesh moved such values by under 0.01 eV on average (under 1%), and by 0.17 eV at most.", "Energies are electronic ones, extrapolated to no smearing, with no zero-point, thermal or entropy terms and no spin–orbit coupling. They hold for this slab and coverage, and the slab's size wasn't varied for this case."], "reacting_bonds": {"site_and_mechanism": "the Si atom enters the Si–H bond", "bonds_to_form": ["Si161–Si11", "Si161–H159"], "bonds_to_break": ["Si11–H159"]}, "outcome": "One saddle was found on the path.", "values": [{"quantity": "barrier", "definition": "The energy of the saddle less that of the path's start.", "eV": {"r²SCAN+rVV10": 0.59, "HSE06-D3(BJ)": 0.76, "rev-vdW-DF2": 0.68, "RPBE": 0.49, "ωB97M-V": 0.85}, "agreement": "The slab's 4 methods with dispersion span 0.26 eV, or 44% of r²SCAN+rVV10's value.", "zero_point_term_to_add_eV": {"r²SCAN+rVV10": -0.02}}, {"quantity": "saddle's energy from the gas", "definition": "The energy of the saddle less that of the reactants apart. It's negative where the saddle lies below the gas's level.", "eV": {"r²SCAN+rVV10": -0.08, "HSE06-D3(BJ)": -0.2, "rev-vdW-DF2": 0.08, "RPBE": 0.73, "ωB97M-V": 0.25}, "agreement": "The slab's 4 methods with dispersion disagree on the sign, and span 0.45 eV. RPBE, without dispersion, has the opposite sign to r²SCAN+rVV10.", "zero_point_term_to_add_eV": {"r²SCAN+rVV10": -0.01}}, {"quantity": "reverse barrier", "definition": "The energy of the saddle less that of the path's end.", "eV": {"r²SCAN+rVV10": 1.96, "HSE06-D3(BJ)": 1.99, "rev-vdW-DF2": 1.83, "RPBE": 1.82, "ωB97M-V": 2.1}, "agreement": "The slab's 4 methods with dispersion span 0.27 eV, or 14% of r²SCAN+rVV10's value.", "zero_point_term_to_add_eV": {"r²SCAN+rVV10": -0.08}}, {"quantity": "largest rise", "definition": "Each method's own largest rise from one state to a later one, between the reactants and the products, among the states that it calculated. In r²SCAN+rVV10 it's from the path's start to the saddle.", "eV": {"r²SCAN+rVV10": 0.59, "HSE06-D3(BJ)": 0.76, "rev-vdW-DF2": 0.68, "RPBE": 0.73, "ωB97M-V": 0.85}, "agreement": "The slab's 4 methods with dispersion span 0.26 eV, or 44% of r²SCAN+rVV10's value.", "zero_point_term_to_add_eV": {"r²SCAN+rVV10": -0.02}}, {"quantity": "adsorption energy", "definition": "The energy of the path's start less that of the reactants apart. It's negative where the gas binds, before it reacts. Only places near the reacting sites were searched.", "eV": {"r²SCAN+rVV10": -0.67, "HSE06-D3(BJ)": -0.97, "rev-vdW-DF2": -0.6, "RPBE": 0.25, "ωB97M-V": -0.6}, "agreement": "The slab's 4 methods with dispersion agree on the sign, and span 0.37 eV, or 55% of r²SCAN+rVV10's value. RPBE, without dispersion, has the opposite sign to r²SCAN+rVV10.", "zero_point_term_to_add_eV": {"r²SCAN+rVV10": 0.02}}, {"quantity": "reaction energy", "definition": "The energy of the path's end less that of the reactants apart. It's negative where the step releases energy. The product is the minimum in which this path ends, and may not be the lowest.", "eV": {"r²SCAN+rVV10": -2.04, "HSE06-D3(BJ)": -2.19, "rev-vdW-DF2": -1.75, "RPBE": -1.09, "ωB97M-V": -1.85}, "agreement": "The slab's 4 methods with dispersion agree on the sign, and span 0.44 eV, or 22% of r²SCAN+rVV10's value. RPBE, without dispersion, has the same sign as r²SCAN+rVV10.", "zero_point_term_to_add_eV": {"r²SCAN+rVV10": 0.07}}], "rate_constants": {"about": "log₁₀ of rates in s⁻¹ over one saddle at one site, by harmonic transition-state theory. Each takes its method's energies, and r²SCAN+rVV10's quantum vibrations of the atoms that the zero-point terms cover, with those under 50 cm⁻¹ raised to that. The spread is that of the methods with dispersion. It isn't the whole error, since tunnelling, other paths, anharmonic motion and the other atoms' entropy are left out. None is given where a barrier is too low for the theory, or from a molecule that the method binds by under 3kT. They haven't been checked against measurements, and aren't rates of growth or etching.", "tables": [{"of": "From the gas over the saddle. It's for a free site and an ideal gas at 1 Torr, and holds while adsorbed molecules mostly desorb again. None is given where they would mostly fill the site.", "rates": [{"celsius": 400, "log10_per_second": {"r²SCAN+rVV10": 1.6, "HSE06-D3(BJ)": 2.5, "rev-vdW-DF2": 0.3, "RPBE": -4.5, "ωB97M-V": -0.9}, "spread_in_decades": 3.4}, {"celsius": 600, "log10_per_second": {"r²SCAN+rVV10": 1.6, "HSE06-D3(BJ)": 2.3, "rev-vdW-DF2": 0.7, "RPBE": -3.1, "ωB97M-V": -0.3}, "spread_in_decades": 2.6}, {"celsius": 800, "log10_per_second": {"r²SCAN+rVV10": 1.7, "HSE06-D3(BJ)": 2.2, "rev-vdW-DF2": 0.9, "RPBE": -2.2, "ωB97M-V": 0.1}, "spread_in_decades": 2.1}, {"celsius": 1000, "log10_per_second": {"r²SCAN+rVV10": 1.8, "HSE06-D3(BJ)": 2.2, "rev-vdW-DF2": 1.1, "RPBE": -1.5, "ωB97M-V": 0.4}, "spread_in_decades": 1.8}]}, {"of": "From the path's start over the saddle. The molecule can desorb instead, so this doesn't rank gases by how readily they react.", "rates": [{"celsius": 400, "log10_per_second": {"r²SCAN+rVV10": 8.1, "HSE06-D3(BJ)": 6.8, "rev-vdW-DF2": 7.4, "RPBE": null, "ωB97M-V": 6.1}, "spread_in_decades": 2.0}, {"celsius": 600, "log10_per_second": {"r²SCAN+rVV10": 9.1, "HSE06-D3(BJ)": 8.0, "rev-vdW-DF2": 8.5, "RPBE": null, "ωB97M-V": 7.5}, "spread_in_decades": 1.6}, {"celsius": 800, "log10_per_second": {"r²SCAN+rVV10": 9.7, "HSE06-D3(BJ)": 8.8, "rev-vdW-DF2": 9.2, "RPBE": null, "ωB97M-V": 8.4}, "spread_in_decades": 1.3}, {"celsius": 1000, "log10_per_second": {"r²SCAN+rVV10": 10.1, "HSE06-D3(BJ)": 9.4, "rev-vdW-DF2": 9.7, "RPBE": null, "ωB97M-V": 9.0}, "spread_in_decades": 1.1}]}, {"of": "Backwards from the path's end over the saddle.", "rates": [{"celsius": 400, "log10_per_second": {"r²SCAN+rVV10": -1.1, "HSE06-D3(BJ)": -1.3, "rev-vdW-DF2": -0.1, "RPBE": 0.0, "ωB97M-V": -2.1}, "spread_in_decades": 2.0}, {"celsius": 600, "log10_per_second": {"r²SCAN+rVV10": 2.2, "HSE06-D3(BJ)": 2.1, "rev-vdW-DF2": 2.9, "RPBE": 3.0, "ωB97M-V": 1.4}, "spread_in_decades": 1.5}, {"celsius": 800, "log10_per_second": {"r²SCAN+rVV10": 4.3, "HSE06-D3(BJ)": 4.2, "rev-vdW-DF2": 4.9, "RPBE": 4.9, "ωB97M-V": 3.6}, "spread_in_decades": 1.3}, {"celsius": 1000, "log10_per_second": {"r²SCAN+rVV10": 5.7, "HSE06-D3(BJ)": 5.6, "rev-vdW-DF2": 6.2, "RPBE": 6.2, "ωB97M-V": 5.2}, "spread_in_decades": 1.0}]}]}, "states": {"about": "All of these are r²SCAN+rVV10's, unless a key names another method. An atom's number is its place in the cell, and a bonded neighbour is any atom within about 1.3 times the sum of the covalent radii, which at a saddle can be a mere contact. Energies count from the surface before the step, with any arriving gas far away. An imaginary wavenumber is from DFT's curvature along a direction that the optimiser's model gave, so its size is a lower limit. Stiff vibrations are the harmonic ones above 1300 cm⁻¹, of the atoms around the reacting bonds alone. Bader's charges are left out where their basins were doubtful, and on a slab with covalent bonds between like atoms, where their signs can mislead. Löwdin's are on another scale, and are too positive by the electrons that their orbitals miss, as their mean shows. A slab's gap and edges are those of the whole thin slab at its k-points, surface states and underside included, so they aren't the material's own. Those points omit Γ, so they can overstate even the slab's gap, and serve only to compare states. Where a molecule has no bound empty level, its LUMO is a state of its box. The dipole is the whole cell's, and is positive where its positive end is on top.", "in_order": [{"state": "the surface before the step", "is": "a minimum", "lengths_Å": {"Si11–H159": 1.49}, "stiff_vibrations_per_cm": [2152, 2158], "bonded_neighbours_Å": {"Si11": "H159 1.49, Si23 2.37, Si27 2.37, Si12 2.42", "H159": "Si11 1.49"}, "loewdin_charges_e": {"Si11": 0.15, "H159": -0.04, "mean of all atoms": 0.04}, "gap_eV": {"r²SCAN+rVV10": 1.82, "HSE06-D3(BJ)": 2.27}, "band_edges_from_the_vacuum_eV": {"r²SCAN+rVV10": {"highest_filled": -5.42, "lowest_empty": -3.6}, "HSE06-D3(BJ)": {"highest_filled": -5.66, "lowest_empty": -3.39}}, "dipole_e_Å": 0.18}, {"state": "the arriving gas", "is": "a molecule of SiCl₂", "bonded_neighbours_Å": {"Si161": "Cl162 2.08, Cl163 2.08"}, "loewdin_charges_e": {"Si161": 0.6, "mean of all atoms": 0.06}, "homo_lumo_gap_eV": {"r²SCAN+rVV10": 3.3, "HSE06-D3(BJ)": 4.12}}, {"state": "the path's start", "is": "a minimum", "energy_eV": -0.67, "lengths_Å": {"Si161–Si11": 2.92, "Si161–H159": 2.31, "Si11–H159": 1.51}, "stiff_vibrations_per_cm": [2059, 2157], "bonded_neighbours_Å": {"Si11": "H159 1.51, Si27 2.37, Si23 2.37, Si12 2.43, Si161 2.92", "H159": "Si11 1.51", "Si161": "Cl163 2.10, Cl162 2.10, Si10 2.92, Si11 2.92"}, "loewdin_charges_e": {"Si11": 0.15, "H159": -0.03, "Si161": 0.54, "mean of all atoms": 0.04}, "gap_eV": {"r²SCAN+rVV10": 1.76, "HSE06-D3(BJ)": 2.22}, "dipole_e_Å": -0.08, "other_bonds_since_the_reactants": "Si10–Si161 formed"}, {"state": "the saddle", "is": "a saddle", "energy_eV": -0.08, "lengths_Å": {"Si161–Si11": 2.34, "Si161–H159": 1.64, "Si11–H159": 1.92}, "angles_deg": {"H159–Si11–Si161": 44, "Si11–H159–Si161": 82}, "imaginary_wavenumber_per_cm": 429, "stiff_vibrations_per_cm": [1566, 2153], "bonded_neighbours_Å": {"Si11": "Si161 2.34, Si27 2.35, Si23 2.35, Si12 2.48", "H159": "Si161 1.64", "Si161": "H159 1.64, Cl163 2.07, Cl162 2.07, Si11 2.34"}, "loewdin_charges_e": {"Si11": 0.19, "H159": -0.03, "Si161": 0.53, "mean of all atoms": 0.04}, "gap_eV": {"r²SCAN+rVV10": 1.45, "HSE06-D3(BJ)": 1.91}, "dipole_e_Å": -0.07}, {"state": "the path's end", "is": "a minimum", "energy_eV": -2.04, "lengths_Å": {"Si161–Si11": 2.35, "Si161–H159": 1.48, "Si11–H159": 3.3}, "stiff_vibrations_per_cm": [2155, 2226], "bonded_neighbours_Å": {"Si11": "Si161 2.35, Si27 2.37, Si23 2.37, Si12 2.42", "H159": "Si161 1.48", "Si161": "H159 1.48, Cl163 2.06, Cl162 2.06, Si11 2.35"}, "loewdin_charges_e": {"Si11": -0.03, "H159": -0.07, "Si161": 0.8, "mean of all atoms": 0.04}, "gap_eV": {"r²SCAN+rVV10": 1.81, "HSE06-D3(BJ)": 2.27}, "dipole_e_Å": 0.11}]}, "structures": {"about": "Positions in Å of the reacting groups and the atoms that hold them, with the vacuum along +z. The slab is periodic in its plane, so two bonded atoms may be printed a cell apart. The minima and saddles are r²SCAN+rVV10's.", "the path's start": "Si10 3.14 7.80 14.84; Si11 8.56 7.80 14.84; Si12 10.99 7.80 14.87; Si23 7.93 5.83 13.68; Si27 7.93 9.77 13.68; H159 8.14 7.80 16.29; Si161 5.85 7.80 15.93; Cl162 5.85 9.45 17.23; Cl163 5.85 6.16 17.23", "the saddle": "Si10 3.17 7.80 14.89; Si11 8.42 7.80 14.76; Si12 10.90 7.80 14.90; Si23 7.91 5.80 13.63; Si27 7.91 9.80 13.63; H159 8.38 7.85 16.68; Si161 6.76 7.82 16.41; Cl162 6.28 9.51 17.49; Cl163 6.34 6.16 17.57", "the path's end": "Si10 3.14 7.80 14.89; Si11 8.53 7.81 14.85; Si12 10.95 7.80 14.89; Si23 7.92 5.84 13.68; Si27 7.92 9.77 13.67; H159 8.31 7.95 18.14; Si161 7.46 7.85 16.94; Cl162 6.17 9.46 17.00; Cl163 6.30 6.16 17.17"}, "run_times": ["relaxations with the learned potential PET-MAD and D3(BJ) (160 atoms): 24 s on 8 vCPUs (Intel Xeon).", "search for the step's paths with the learned potential PET-MAD and D3(BJ) (163 atoms): 2,130 s on 16 vCPUs (Intel Xeon).", "r²SCAN+rVV10 relaxation in our DFT code, with the learned potential PET-MAD choosing the steps, 4 runs (160 to 163 atoms): 38 to 138 s each on 16 vCPUs (AMD EPYC, Intel Xeon).", "r²SCAN+rVV10 single point in our DFT code, with a search for lower electronic states, 7 runs (160 to 163 atoms): 89 to 454 s each on 16 vCPUs (AMD EPYC, Intel Xeon).", "r²SCAN+rVV10 relaxation of a molecule in our DFT code, with the learned potential PET-MAD choosing the steps (3 atoms): 15 s on 8 vCPUs (AMD EPYC).", "r²SCAN+rVV10 single point of a molecule in our DFT code, with a search for lower electronic states (3 atoms): 24 s on 8 vCPUs (AMD EPYC).", "r²SCAN+rVV10 search for saddles and their ends in our DFT code, with the learned potential PET-MAD choosing the steps (163 atoms): 920 s on 16 vCPUs (AMD EPYC).", "rev-vdW-DF2 single point of a molecule in our DFT code, with a search for lower electronic states (3 atoms): 11 s on 8 vCPUs (AMD EPYC).", "RPBE single point of a molecule in our DFT code, with a search for lower electronic states (3 atoms): 6 s on 8 vCPUs (AMD EPYC).", "HSE06-D3(BJ) single point of a molecule in our DFT code, with a search for lower electronic states (3 atoms): 16 s on 8 vCPUs (AMD EPYC).", "ωB97M-V single point of a molecule in our DFT code, with a search for lower electronic states (3 atoms): 31 s on 8 vCPUs (AMD EPYC).", "rev-vdW-DF2 single point in our DFT code, with a search for lower electronic states (160 atoms): 98 s on 16 vCPUs (AMD EPYC).", "RPBE single point in our DFT code, with a search for lower electronic states (160 atoms): 108 s on 16 vCPUs (Intel Xeon).", "HSE06-D3(BJ) single point in our DFT code, with a search for lower electronic states (160 atoms): 1,959 s on 16 vCPUs (Intel Xeon).", "a run of our DFT code that needed more memory, 2 runs (160 to 163 atoms): 789 to 1,144 s each on 16 vCPUs (AMD EPYC).", "ωB97M-V single point in our DFT code, with a search for lower electronic states (160 atoms): 61 s on one H100.", "rev-vdW-DF2 single points on 3 structures in our DFT code, with a search for lower electronic states (163 atoms): 1,142 s on 16 vCPUs (Intel Xeon).", "RPBE single points on 3 structures in our DFT code, with a search for lower electronic states (163 atoms): 758 s on 16 vCPUs (Intel Xeon).", "HSE06-D3(BJ) single points on 3 structures in our DFT code, with a search for lower electronic states (163 atoms): 10,284 s on 16 vCPUs (Intel Xeon).", "ωB97M-V single points on 3 structures in our DFT code, with a search for lower electronic states (163 atoms): 210 s on one H100.", "r²SCAN+rVV10 force constants by finite differences in our DFT code, 4 runs (160 to 163 atoms): 551 to 2,536 s each on 16 vCPUs (AMD EPYC, Intel Xeon).", "r²SCAN+rVV10 force constants by finite differences in our DFT code (3 atoms): 42 s on 8 vCPUs (AMD EPYC)."]}